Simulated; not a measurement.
{"formula": "EuZnH4", "space_group": "Pnma", "property": "relaxed structure and formation energy", "method": {"name": "r²SCAN", "program": "dft", "known_error": "On compounds other than oxides and halides in our tests, it missed measured formation enthalpies by 0.06 eV per atom and volumes by 1.6% on average. Its competing phases and elements may have used any of our builds. Put on one zero, their energies agreed within 0.13 meV per atom in nine of ten, but about one magnetic run in fifty ended in another state."}, "notes": ["A learned potential took the relaxation's first steps, and DFT finished it. No distortion of lower symmetry was looked for, except any that an order of spins or orbitals brings, so the crystal may be unstable against one.", "The hull is built from a list of measured and predicted phases of these elements, in the same method. Most of those were relaxed by a learned potential and then loosely by DFT, which in a few left the potential's cell as it was.", "The formation energy leaves out zero-point energy, which matters with so much hydrogen.", "A label such as H1 counts that element's sites, in the structure's order.", "The formation energy is relative to distorted bcc Eu (antiferromagnetic in r²SCAN), hcp Zn and H₂ molecules.", "r²SCAN can make the volume of a compound of divalent Eu 5% too small.", "r²SCAN can choose the wrong magnetic order, or give one to a crystal that really has none."], "values": {"formation_energy_eV_per_atom": -0.408, "energy_above_hull_meV_per_atom": 0, "cohesive_energy_eV_per_atom": 2.57, "band_gap_eV": 0.42, "gap_is_direct": true, "least_direct_gap_eV": 0.42, "density_g_per_cm3": 5.53, "volume_Å3_per_atom": 11.09, "magnetic_order": "ferromagnetic", "kind_of_order_is_decided_in_this_method": true, "net_moment_μB_per_formula_unit": 7.0, "dimensions_of_bonding": 3, "is_polar": false, "nearest_neighbours_Å": {"Zn–H": 1.61, "Eu–H": 2.38}, "neighbours": {"Eu": "12 H at 2.38 to 2.84 Å and 5 Zn (1 at 3.28, 2 at 3.29 and 2 at 3.32 Å)", "Zn": "4 H (1 at 1.61, 1 at 1.62 and 2 at 1.65 Å) and 5 Eu (1 at 3.28, 2 at 3.29 and 2 at 3.32 Å) [ZnH₄ tetrahedron, angles 104 to 127°]", "H1": "1 Zn at 1.62 Å and 3 Eu (1 at 2.39 and 2 at 2.78 Å)", "H2": "1 Zn at 1.61 Å and 3 Eu (1 at 2.38 and 2 at 2.84 Å)", "H3": "1 Zn at 1.65 Å and 3 Eu (2 at 2.52 and 1 at 2.61 Å)"}, "shortest_distances_of_other_pairs_Å": {"Zn–Zn": 3.52}, "lowest_mixture_of_other_formulas": [{"formula": "Eu2H5", "space_group": "I4_1/amd", "share_of_atoms": 0.538, "formation_energy_eV_per_atom": -0.592, "structure_is_by_analogy": true}, {"formula": "H2", "share_of_atoms": 0.283}, {"formula": "Eu4Zn51", "space_group": "R-3", "share_of_atoms": 0.18, "formation_energy_eV_per_atom": -0.227, "structure_is_from": "the Materials Project"}], "energy_above_that_mixture_meV_per_atom": -49}, "structure": {"cell": {"a": 8.299, "b": 4.899, "c": 6.545}, "sites": [["Eu", "4c", 0.1862, 0.25, 0.1524], ["Zn", "4c", 0.0509, 0.25, 0.6816], ["H", "4c", 0.1962, 0.25, 0.5174], ["H", "4c", 0.3604, 0.25, 0.8645], ["H", "8d", 0.0838, 0.5144, 0.8317]], "relaxed_in": "r²SCAN", "before_relaxation": {"source": "a guess, made by putting other elements into another crystal's structure, and relaxing or resizing it with learned potentials", "space_group": "Pnma", "cell": {"a": 8.346, "b": 4.868, "c": 6.546}, "sites": [["Eu", "4c", 0.1863, 0.25, 0.1517], ["Zn", "4c", 0.0497, 0.25, 0.6832], ["H", "4c", 0.1941, 0.25, 0.5187], ["H", "4c", 0.3593, 0.25, 0.8597], ["H", "8d", 0.0833, 0.5162, 0.8332]]}}, "notes_on_the_results": {"notes": ["Through its 12 H, Eu shares faces with 4 Eu, edges with 6 Eu and 5 Zn, and corners with 2 Zn. Through its 4 H, Zn shares edges with 5 Eu, and corners with 2 Eu.", "Another structure of this formula, one built by analogy with a form of EuMgH₄, in space group Cmc2_1, lies 52 meV per atom above the crystal.", "The relaxed crystal is itself among the listed phases, one built by analogy with a form of BaZnH₄.", "The band gap is direct, at a point near k = (0, 0, 0.22). Both edges of the gap belong to the majority spin. The valence bands are as high at the zone-boundary point k = (0.5, 0, 0), to within 0.01 eV. r²SCAN puts europium's filled 4f states too high, so the real gap may be much wider than r²SCAN's. Here k is in the reciprocal axes of the conventional cell."]}, "run_times": {"relaxation_and_ground_state": ["The learned potential PET-OMat, first guess at the structure, which DFT may not use (24 atoms): 9 s on 4 vCPUs (AMD EPYC).", "r²SCAN single point, 8 runs (24 atoms, spin-polarised): from 15 s (36 k-points) to 26 s (54 k-points, light settings) on 4 vCPUs, summing to 2.6 min.", "r²SCAN single point, 14 runs (spin-polarised): from 8 s (24 atoms, 54 k-points, light settings) to 32 s (48 atoms, 24 k-points, light settings) on 16 vCPUs, summing to 4.1 min.", "r²SCAN relaxation (24 atoms, 72 k-points, spin-polarised, 6 steps): 18 s on 16 vCPUs (Intel Xeon).", "r²SCAN single point with band energies, 2 runs (24 atoms, 144 k-points, spin-polarised): 15 s (bands at 36 k-points) and 17 s (bands at 116 k-points) on 16 vCPUs (AMD EPYC).", "Together these used 90 vCPU-minutes."]}}